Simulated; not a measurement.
{"formula": "CsICl2", "space_group": "R-3m", "property": "orbital make-up of the electronic states", "method": {"name": "r²SCAN+rVV10, with Löwdin's projections of the states", "program": "our DFT code", "known_error": "In our tests on 61 crystals, our DFT code and VASP agreed within 0.05 eV on a centre and 1 point on a share nine times in ten, but another choice of orbitals often changes a share by 10 to 60% of itself, and typically moves a centre by 0.1 eV, or by 0.3 for an early metal's d and 0.7 for a metal's p."}, "notes": ["Our DFT code projects the states on free atoms' orbitals, made orthogonal by Löwdin's method, and our own script averages over energy, so counts and shares are approximate.", "A shell's centre is the mean energy of the middle 80% of its filled states, over all its element's atoms, and its marks are the means around their 10% and 90% points. Its count includes its share of the bonds, so a formally empty shell has one too.", "Energies are from the valence-band top, and states are counted down to −17 eV. A shell may have gaps between its marks, so its centre is a mean and needn't be a level. Weight in a distant band can pull a mark far out, and the centre too.", "The shares of the highest filled and the lowest empty state are means over any states that are degenerate with them. Those within 0.3 eV can differ, since a flatter band nearby can outweigh that state.", "The rest of the states lies in shells that aren't named, such as most elements' outer s, or in no orbital, as between the atoms. Most metals' empty p shells aren't projected on, so their neighbours' counts and shares take in part of that weight.", "The empty d shell of Cs isn't projected on, so the other atoms' shares take in part of that weight.", "These states are calculated without spin–orbit coupling, which would split Cs 5p and I 5p.", "The remaining notes are on the crystal's structure and ground state.", "The gap of a halide in r²SCAN+rVV10 is typically 25 to 35% too narrow, by our tests."], "values": {"filled_shells": {"Cs 5p": {"electrons_per_atom": 6.0, "centre_eV": -7.05, "lower_mark_eV": -7.1, "upper_mark_eV": -6.8}, "I 5p": {"electrons_per_atom": 4.8, "centre_eV": -1.83, "lower_mark_eV": -5.1, "upper_mark_eV": -0.2}, "Cl 3p": {"electrons_per_atom": 5.5, "centre_eV": -2.2, "lower_mark_eV": -4.3, "upper_mark_eV": -0.9}}, "shares_within_0.3_eV_of_the_valence_band_top_percent": {"I 5p": 63, "Cl 3p": 36, "the rest": 1}, "shares_within_0.3_eV_of_the_conduction_band_bottom_percent": {"I 5p": 54, "Cl 3p": 37, "the rest": 9}, "shares_of_the_highest_filled_state_percent": {"I 5p": 64, "Cl 3p": 36}, "shares_of_the_lowest_empty_state_percent": {"I 5p": 49, "Cl 3p": 33, "the rest": 18}}, "structure": {"cell": {"a": 6.219, "c": 12.279}, "sites": [["Cs", "3a", 0, 0, 0], ["I", "3b", 0, 0, 0.5], ["Cl", "6c", 0, 0, 0.2919]], "relaxed_in": "r²SCAN+rVV10", "starting_structure": "a measured one from the Crystallography Open Database"}, "ground_state": {"method": "r²SCAN+rVV10", "program": "our DFT code", "energy_above_hull_meV_per_atom": 0, "magnetic_order": "none"}, "notes_on_the_results": {"notes": ["The highest energy at which Cs 5p holds most of the states is −6.90 eV, and the next band begins 2.05 eV above that."]}, "run_times": {"this_property": ["Our DFT code, r²SCAN+rVV10 single point with density of states (4 atoms, 5×5×5 k-mesh, 11×11×11 k-mesh for the density of states): 16 s on 4 vCPUs (AMD EPYC)."]}}